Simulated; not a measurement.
{"formula": "BiPoI", "space_group": "P3m1", "property": "electric field gradients and quadrupole couplings", "method": {"name": "r²SCAN+rVV10", "program": "dft", "known_error": "In our tests on 74 crystals, 83 quadrupole couplings of various elements lay typically 10% from the measured ones, and within 25% four times in five, though small ones can be far off."}, "notes": ["The gradients are for atoms at rest. Vzz is the tensor's principal value of largest size. A coupling is the size of eQVzz/h, for the isotope's tabulated quadrupole moment Q (Stone, IAEA, INDC(NDS)-0833, 2021, and for Bi arXiv:2503.19488). The gradients are calculated with harder PAW data than usual, which can change the gradients at elements other than Bi by about a tenth.", "Spin–orbit coupling is left out, which can move the gradients at and beside Bi, Po and I. In our tests it moved some heavy elements' by next to nothing, and Bi's in Bi₂Se₃ by over half.", "The remaining notes are on the crystal's structure and ground state.", "Nearly all the compounds of Po from which the hull is built are copies of like elements' compounds, so a missing competing phase is likelier than usual.", "Without spin–orbit coupling, the gap in r²SCAN+rVV10 of a compound of Pb, Bi or Po can be far wider than the real one, as it is in PbTe and Bi₂Te₃.", "With spin–orbit coupling a gap in r²SCAN+rVV10 is usually too narrow, so it needn't be nearer the real one than the gap without."], "values": {"sites": {"Bi": {"Vzz_1e21_V_per_m2": 5.42, "asymmetry": 0.0, "Vzz_axis": "along c", "isotope": "209Bi", "quadrupole_coupling_size_MHz": 55.3, "highest_NQR_line_MHz": 9.21}, "Po": {"Vzz_1e21_V_per_m2": -0.81, "asymmetry": 0.0}, "I": {"Vzz_1e21_V_per_m2": 12.2, "asymmetry": 0.0, "isotope": "127I", "quadrupole_coupling_size_MHz": 204, "highest_NQR_line_MHz": 61.1}}}, "structure": {"cell": {"a": 4.413, "c": 6.976}, "sites": [["Bi", "1a", 0, 0, 0], ["Po", "1b", "1/3", "2/3", 0.2551], ["I", "1c", "2/3", "1/3", 0.6965]], "relaxed_in": "r²SCAN+rVV10", "starting_structure": "a calculated one, made by putting other elements into a structure from the Materials Project or the Crystallography Open Database, with its cell estimated from like compounds, by learned potentials and a fit to DFT's volumes"}, "ground_state": {"method": "r²SCAN+rVV10", "program": "dft", "energy_above_hull_meV_per_atom": 0, "magnetic_order": "none"}, "notes_on_the_results": {"notes": ["By Löwdin's projections, Bi's p orbital along the axis of Vzz holds 0.85 electrons, and the two across it 0.88 each on average. These counts move charge from anions to cations, so they compare only between sites with like neighbours, and to about 0.03 electron. In our tests an imbalance of under 0.2 electron followed the gradient poorly."]}, "run_times": {"this_property": ["r²SCAN+rVV10 single point with electric field gradients (3 atoms, 450 k-points, 800 eV cutoff): 29 s on 4 vCPUs (Intel Xeon).", "r²SCAN+rVV10 single point (3 atoms, 450 k-points): 33 s on 4 vCPUs (Intel Xeon).", "Together these used 4.1 vCPU-minutes."]}}